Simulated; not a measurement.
{"material": "monolayer h-BN on TiS₂", "family": "monolayer boron nitride on conductors", "design": {"channel": "h-BN", "contact": "TiS2", "face": null}, "system": "monolayer h-BN on TiS₂", "channel": "h-BN", "contact": "TiS₂", "contact_structure": "1T", "contact_face": "(0001)", "method": "One unstrained sheet on a slab of the contact, relaxed in r²SCAN+rVV10 by our DFT code, with 0.1 eV of Gaussian smearing, from a structure that the learned potential PET-MAD had chosen and relaxed. The free sheet's HSE06 band edges, with spin–orbit shifts from r²SCAN in VASP, are placed by the electrostatic potential at the sheet's innermost atoms. The values are the cells' weighted mean.", "check_against_measurements": {"summary": "Against published spectra on nine clean conductors (graphite, and faces of Cu, Ni, Pt, Ir, Rh and Ru, such as those of Fernandez et al.), the hole barriers were all too low, by 0.49 eV on average. The change from one contact to another was 0.40 eV off (root mean square), against 0.93 for predicting no change, or 0.39 against 0.52 without Ni. Rh counts at the upper of its two bands, and Ru at an upper band that was read by eye from a figure of Brugger et al. (2008). With the value that they state, the change is 1.14 eV off, against 1.44. A tenth measured contact gave no result. The other properties, the metallic compounds and the layered conductors but graphite weren't compared. These figures are from single relaxations, with no second start close to the contact.", "properties": {"hole barrier": {"bar": "missed, with an error in a change of 1.14 eV if Ru counts at its source's own value, against a bar of 0.40 and 1.44 for predicting no change, though the least resolved change rests on the 0.40 eV that its upper band gives", "least_change_taken_as_resolved": "0.4 eV"}}}, "known_limit": "A grown sheet's large moiré, with its tightly and loosely bound regions, isn't represented. Free h-BN's calculated conduction edge lies at Γ and near the vacuum level, so it is probably a diffuse state outside the sheet, which a contact would move. It was shifted rigidly all the same. The barrier to the sheet's own band at K is about 0.5 eV higher.", "limits": "This is an ideal, clean and static contact to an undoped sheet, unlike a metal that is evaporated straight onto one. The free sheet's edges are moved rigidly, which leaves out the contact's screening of the gap and the mixing of their states. Barriers read from transistors can be far lower. Only pure Fe, Co and Ni have spin, and no charge density wave is looked for, though a contact's free top layer can relax into one. The sheet can shift one thin slab's work function by up to about 0.3 eV.", "definitions": "The electron barrier is the sheet's conduction edge less the Fermi level, and the hole barrier the Fermi level less its valence edge. The spacing is between the two facing planes of atoms. The work of separation parts the two without letting either relax.", "free_sheet": {"structure": "honeycomb", "lattice_A": [2.499, 2.499], "ionisation_energy_eV": 6.576, "electron_affinity_eV": 0.955}, "values": {"electron_barrier_eV": 4.766, "hole_barrier_eV": 0.855, "work_function_of_slab_underside_eV": 5.987, "vacuum_level_change_on_adding_sheet_eV": -0.222, "rigid_work_of_separation_J_per_m2": 0.274, "spacing_between_outer_planes_A": 3.339}, "cells": [{"contact_thickness": "2 layers", "contact_strains": [-0.0012, -0.0012], "area_A2": 70.33, "weight": 1, "values": {"electron_barrier_eV": 4.766, "hole_barrier_eV": 0.855, "work_function_of_slab_underside_eV": 5.987, "vacuum_level_change_on_adding_sheet_eV": -0.222, "rigid_work_of_separation_J_per_m2": 0.274, "spacing_between_outer_planes_A": 3.339}, "largest_force_eV_per_A": 0.027, "structure_from_learned_potential": {"cell_A": [[-2.499, 8.658, 0.0], [-6.249, -6.494, 0.0], [0.0, 0.0, 26.071]], "symbols": ["B", "N", "B", "N", "B", "N", "B", "N", "B", "N", "B", "N", "B", "N", "B", "N", "B", "N", "B", "N", "B", "N", "B", "N", "B", "N", "S", "S", "S", "S", "S", "S", "S", "Ti", "Ti", "Ti", "Ti", "Ti", "Ti", "Ti", "S", "S", "S", "S", "S", "S", "S", "S", "S", "S", "S", "S", "S", "S", "Ti", "Ti", "Ti", "Ti", "Ti", "Ti", "Ti", "S", "S", "S", "S", "S", "S", "S"], "positions_A": [[-7.367, 2.884, 19.037], [-7.367, 4.327, 19.024], [-8.617, 5.049, 18.999], [-8.617, 6.492, 18.988], [-9.867, 7.214, 18.992], [-9.868, 8.658, 19.033], [-6.118, 5.049, 18.989], [-6.117, 6.493, 18.984], [-7.367, 7.214, 18.974], [-7.368, 8.658, 18.991], [-8.618, 9.379, 19.009], [-8.618, 10.821, 19.034], [-4.867, 7.215, 18.998], [-4.867, 8.658, 19.017], [-6.117, 9.379, 18.987], [-6.118, 10.822, 18.995], [-7.368, 11.543, 18.995], [-7.368, 12.986, 18.998], [-2.368, 7.215, 19.037], [-2.368, 8.657, 19.071], [-3.617, 9.379, 19.028], [-3.617, 10.821, 19.019], [-4.867, 11.543, 18.987], [-4.868, 12.987, 18.996], [-6.117, 13.708, 18.992], [-6.117, 15.152, 19.026], [0.003, 0.011, 15.751], [-1.962, 2.795, 15.744], [-3.39, -0.299, 15.747], [-4.818, -3.39, 15.748], [-3.925, 5.574, 15.746], [-5.351, 2.485, 15.746], [-6.78, -0.608, 15.748], [-1.781, 0.836, 14.331], [-3.745, 3.617, 14.324], [-5.174, 0.524, 14.328], [-6.6, -2.568, 14.327], [-3.208, -2.256, 14.33], [-7.134, 3.308, 14.332], [-2.317, 6.71, 14.332], [-1.604, -1.123, 12.916], [-3.567, 1.658, 12.914], [-4.996, -1.433, 12.914], [-6.424, -4.526, 12.916], [-5.534, 4.443, 12.914], [-6.961, 1.35, 12.916], [-2.139, 4.754, 12.914], [0.0, 0.0, 9.828], [-1.964, 2.783, 9.828], [-3.392, -0.309, 9.828], [-4.82, -3.402, 9.828], [-3.928, 5.566, 9.828], [-5.356, 2.474, 9.828], [-6.784, -0.618, 9.828], [-1.785, 0.825, 8.415], [-3.749, 3.608, 8.415], [-5.177, 0.515, 8.415], [-6.606, -2.577, 8.415], [-3.214, -2.268, 8.415], [-7.141, 3.298, 8.415], [-2.321, 6.7, 8.415], [-1.607, -1.134, 7.0], [-3.571, 1.649, 7.0], [-4.999, -1.443, 7.0], [-6.427, -4.535, 7.0], [-5.534, 4.432, 7.0], [-6.963, 1.34, 7.0], [-2.142, 4.741, 7.0]]}, "structure_after_dft": {"cell_A": [[-2.499, 8.658, 0.0], [-6.249, -6.494, 0.0], [0.0, 0.0, 26.071]], "symbols": ["B", "N", "B", "N", "B", "N", "B", "N", "B", "N", "B", "N", "B", "N", "B", "N", "B", "N", "B", "N", "B", "N", "B", "N", "B", "N", "S", "S", "S", "S", "S", "S", "S", "Ti", "Ti", "Ti", "Ti", "Ti", "Ti", "Ti", "S", "S", "S", "S", "S", "S", "S", "S", "S", "S", "S", "S", "S", "S", "Ti", "Ti", "Ti", "Ti", "Ti", "Ti", "Ti", "S", "S", "S", "S", "S", "S", "S"], "positions_A": [[-7.365, 2.887, 19.041], [-7.365, 4.33, 19.02], [-8.614, 5.052, 19.004], [-8.615, 6.494, 18.984], [-9.864, 7.217, 18.993], [-9.865, 8.66, 19.026], [-6.115, 5.052, 18.992], [-6.115, 6.495, 18.98], [-7.365, 7.216, 18.98], [-7.365, 8.66, 18.986], [-8.615, 9.381, 19.014], [-8.615, 10.824, 19.028], [-4.865, 7.217, 19.001], [-4.865, 8.66, 19.01], [-6.115, 9.381, 18.988], [-6.115, 10.824, 18.98], [-7.365, 11.545, 18.992], [-7.365, 12.988, 18.984], [-2.366, 7.217, 19.038], [-2.366, 8.659, 19.064], [-3.615, 9.381, 19.03], [-3.615, 10.824, 19.011], [-4.865, 11.545, 18.984], [-4.865, 12.989, 18.98], [-6.115, 13.71, 18.988], [-6.115, 15.154, 19.017], [-0.001, -0.0, 15.666], [-1.965, 2.783, 15.666], [-3.394, -0.31, 15.664], [-4.821, -3.4, 15.664], [-3.928, 5.566, 15.665], [-5.355, 2.474, 15.666], [-6.783, -0.62, 15.664], [-1.788, 0.823, 14.257], [-3.75, 3.607, 14.264], [-5.177, 0.515, 14.256], [-6.607, -2.576, 14.257], [-3.216, -2.269, 14.255], [-7.143, 3.299, 14.257], [-2.322, 6.699, 14.257], [-1.607, -1.134, 12.852], [-3.571, 1.65, 12.852], [-4.999, -1.443, 12.849], [-6.428, -4.535, 12.852], [-5.535, 4.432, 12.852], [-6.963, 1.34, 12.852], [-2.143, 4.741, 12.852], [0.0, 0.0, 9.882], [-1.964, 2.783, 9.882], [-3.392, -0.309, 9.882], [-4.82, -3.402, 9.882], [-3.928, 5.566, 9.882], [-5.356, 2.474, 9.882], [-6.784, -0.618, 9.882], [-1.785, 0.825, 8.477], [-3.749, 3.608, 8.477], [-5.177, 0.515, 8.477], [-6.606, -2.577, 8.477], [-3.214, -2.268, 8.477], [-7.141, 3.298, 8.477], [-2.321, 6.7, 8.477], [-1.607, -1.134, 7.068], [-3.571, 1.649, 7.068], [-4.999, -1.443, 7.068], [-6.427, -4.535, 7.068], [-5.534, 4.432, 7.068], [-6.963, 1.34, 7.068], [-2.142, 4.741, 7.068]]}}], "run_times": ["starting structure from the learned potential PET-MAD (68 atoms): 35 s on 16 vCPUs (AMD EPYC).", "r²SCAN+rVV10 relaxation in our DFT code (68 atoms): 175 s on 16 vCPUs (AMD EPYC).", "r²SCAN+rVV10 single point in our DFT code (68 atoms): 49 s on 60 vCPUs (AMD EPYC).", "r²SCAN+rVV10 single points on the whole and its two parts in our DFT code (68 atoms): 83 s on 16 vCPUs (AMD EPYC)."]}